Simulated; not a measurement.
{"material": "amorphous P₀.₆Ti₀.₄O₂.₃ on 4H-SiC", "family": "amorphous insulators on GaN and silicon carbide", "design": {"channel": "4H-SiC", "host": "P", "guest": "Ti", "share": 0.4, "nitrogen": 0}, "what": "one cell of amorphous P₀.₆Ti₀.₄O₂.₃", "formula": "Ti13O76P20", "method": "Quenched from the melt with the learned potential PET-MAD, which also gave the vibrations, and relaxed with its cell in r²SCAN (our DFT code). The gap with vibrations is from one snapshot, so its difference from the gap at rest is noisy. A gap is at Γ. It passes over one filled level for every 20 anions, and up to as many empty ones that are spread over fewer than ten atoms. The optical permittivity is from r²SCAN in VASP.", "check_against_measurements": {"summary": "Barriers for holes were compared with 18 photoemission values from three groups, mostly of simple oxides on GaN. A change of insulator within one group's values was 0.63 eV off, against 1.03 eV for predicting no change, but among the metal oxides alone it was hardly better than predicting no change. Barriers for electrons failed the same check (1.6 eV off, no better than no change), and oxynitrides, the interface's own dipole and the other properties are unchecked.", "properties": {"barrier for holes": {"bar": "missed, with an error in a change of 0.63 eV, where 0.5 was allowed and predicting no change gives 1.03", "least_change_taken_as_resolved": "0.65 eV"}}, "failed": {"barrier for electrons": "an error in a change of 1.63 eV, against a bar of 0.50 and 1.60 for predicting no change"}}, "caveats": ["The hybrid's gaps of these glasses can miss those of real films by about 2 eV either way. Silica's is 9.9 eV against a measured 8.9 (Afanas'ev and Stesmans, 2000), and MgO's barriers on GaN are 2.3 eV for holes and 0.1 for electrons, against a measured 1.2 and 2.8 (Supardan and colleagues, 2019)."], "caution": "Some of these results are doubtful; see the notes after them.", "quench_ps": 14.4, "partly_crystallised": false, "density_g_cm3": 2.355, "optical_permittivity_zz": 2.762, "gap_ev": {"r2scan": 3.139, "hse06": 4.416, "dielectric_dependent_pbe0": 6.334, "dielectric_dependent_pbe0_with_vibrations": 5.924}, "cations": {"P": {"anions_around": 4.0, "median_bond_angstrom": 1.54}, "Ti": {"anions_around": 5.538, "median_bond_angstrom": 1.915}}, "largest_force_left_ev_angstrom": 0.032, "structure_from_learned_potential": {"lattice_angstrom": [[12.074, 0.0, 0.0], [0.0, 12.074, 0.0], [0.0, 0.0, 12.074]], "sites_fractional": [["P", 0.8134, 0.5589, 0.5616], ["O", 0.2809, 0.4158, 0.6091], ["P", 0.4222, 0.0925, 0.2574], ["O", 0.6987, 0.5647, 0.6089], ["O", 0.9527, 0.9558, 0.7561], ["O", 0.8287, 0.4921, 0.4571], ["O", 0.1056, 0.0315, 0.291], ["O", 0.3915, 0.2864, 0.7199], ["O", 0.5498, 0.7488, 0.0511], ["P", 0.437, 0.0515, 0.8698], ["O", 0.9435, 0.4934, 0.84], ["O", 0.4724, 0.0166, 0.3366], ["O", 0.858, 0.3058, 0.876], ["O", 0.7893, 0.2961, 0.6271], ["P", 0.8336, 0.4297, 0.877], ["Ti", 0.1465, 0.3999, 0.5211], ["O", 0.8331, 0.7635, 0.7703], ["O", 0.4296, 0.303, 0.5183], ["P", 0.7478, 0.577, 0.0536], ["P", 0.994, 0.5178, 0.7201], ["O", 0.5134, 0.3676, 0.2929], ["O", 0.8161, 0.4778, 0.9943], ["O", 0.7562, 0.6838, 0.9904], ["O", 0.104, 0.0964, 0.1044], ["O", 0.4727, 0.3834, 0.8914], ["O", 0.9047, 0.874, 0.5586], ["O", 0.2226, 0.3407, 0.4115], ["P", 0.084, 0.9556, 0.7364], ["O", 0.6941, 0.8618, 0.8955], ["O", 0.0929, 0.8383, 0.6834], ["O", 0.8318, 0.2432, 0.376], ["O", 0.3793, 0.2055, 0.3009], ["O", 0.4952, 0.5798, 0.8232], ["O", 0.4902, 0.4517, 0.6511], ["Ti", 0.8371, 0.0146, 0.671], ["Ti", 0.3767, 0.3425, 0.3783], ["Ti", 0.4902, 0.6279, 0.1053], ["O", 0.6769, 0.7854, 0.2151], ["O", 0.5089, 0.0218, 0.7786], ["O", 0.8791, 0.1021, 0.5571], ["O", 0.3002, 0.4913, 0.8323], ["Ti", 0.1964, 0.9637, 0.1651], ["O", 0.6294, 0.5394, 0.0678], ["P", 0.2491, 0.9063, 0.9003], ["O", 0.2971, 0.8065, 0.8532], ["O", 0.7404, 0.8593, 0.407], ["O", 0.0191, 0.6399, 0.7162], ["O", 0.4233, 0.185, 0.8873], ["O", 0.1158, 0.5422, 0.4642], ["Ti", 0.8431, 0.5221, 0.2946], ["P", 0.4083, 0.5075, 0.8828], ["O", 0.7853, 0.1217, 0.7597], ["O", 0.1271, 0.9392, 0.8603], ["Ti", 0.9503, 0.7766, 0.6708], ["P", 0.2864, 0.7257, 0.2732], ["O", 0.7025, 0.4514, 0.2728], ["O", 0.9941, 0.209, 0.2521], ["Ti", 0.8864, 0.2465, 0.5184], ["Ti", 0.7451, 0.265, 0.7642], ["O", 0.312, 0.019, 0.8618], ["P", 0.9353, 0.8951, 0.171], ["O", 0.8879, 0.4946, 0.6474], ["O", 0.2406, 0.8401, 0.2523], ["Ti", 0.4638, 0.6197, 0.4306], ["O", 0.868, 0.6751, 0.5552], ["O", 0.5256, 0.5703, 0.25], ["O", 0.3534, 0.7213, 0.3793], ["O", 0.5772, 0.7324, 0.3915], ["Ti", 0.6875, 0.8266, 0.0553], ["P", 0.7147, 0.8183, 0.7788], ["O", 0.0208, 0.3106, 0.5174], ["O", 0.469, 0.0167, 0.9905], ["P", 0.6846, 0.7652, 0.3383], ["O", 0.8184, 0.5873, 0.1581], ["O", 0.3762, 0.4967, 0.4046], ["O", 0.6358, 0.9692, 0.0934], ["P", 0.3981, 0.3738, 0.6196], ["P", 0.4747, 0.2797, 0.8184], ["O", 0.9224, 0.8482, 0.289], ["P", 0.5842, 0.4702, 0.3099], ["P", 0.5727, 0.074, 0.0585], ["P", 0.0344, 0.0951, 0.2087], ["O", 0.0446, 0.7354, 0.4344], ["O", 0.0511, 0.8753, 0.1299], ["O", 0.6297, 0.7329, 0.741], ["O", 0.5886, 0.2573, 0.7743], ["P", 0.8703, 0.2671, 0.2549], ["O", 0.7981, 0.2306, 0.1664], ["O", 0.7194, 0.9152, 0.6947], ["Ti", 0.8831, 0.7954, 0.428], ["O", 0.2417, 0.9161, 0.0257], ["O", 0.9875, 0.5855, 0.3068], ["O", 0.0827, 0.4417, 0.6857], ["O", 0.5103, 0.1273, 0.1597], ["P", 0.0814, 0.6297, 0.3779], ["O", 0.9226, 0.0277, 0.1893], ["O", 0.3224, 0.0438, 0.1901], ["O", 0.7333, 0.4416, 0.8041], ["O", 0.7814, 0.6767, 0.3577], ["O", 0.1807, 0.6461, 0.2938], ["O", 0.8435, 0.8628, 0.0933], ["O", 0.6291, 0.1556, 0.9896], ["Ti", 0.5603, 0.6012, 0.6834], ["O", 0.35, 0.68, 0.1748], ["O", 0.4731, 0.6531, 0.5802], ["O", 0.1278, 0.0519, 0.6789], ["O", 0.4124, 0.5415, 0.0056], ["O", 0.9089, 0.3897, 0.2563], ["O", 0.5849, 0.5119, 0.4297]]}, "structure_after_r2scan": {"lattice_angstrom": [[11.788, -0.118, 0.308], [-0.118, 12.116, -0.366], [0.308, -0.366, 12.154]], "sites_fractional": [["P", 0.801, 0.5521, 0.5528], ["O", 0.269, 0.4022, 0.6165], ["P", 0.4379, 0.0771, 0.2523], ["O", 0.6853, 0.5481, 0.6093], ["O", 0.9656, 0.0059, 0.7515], ["O", 0.8138, 0.4822, 0.4463], ["O", 0.1165, 0.0411, 0.2908], ["O", 0.3779, 0.288, 0.7335], ["O", 0.5584, 0.7532, 0.0307], ["P", 0.4348, 0.0619, 0.8721], ["O", 0.933, 0.5178, 0.8248], ["O", 0.4929, 0.9957, 0.3142], ["O", 0.8676, 0.3184, 0.8479], ["O", 0.7788, 0.2956, 0.6139], ["P", 0.8322, 0.4383, 0.8661], ["Ti", 0.1416, 0.3889, 0.5177], ["O", 0.8598, 0.7717, 0.7442], ["O", 0.4301, 0.2928, 0.5292], ["P", 0.7646, 0.5826, 0.0559], ["P", 0.9889, 0.5206, 0.7034], ["O", 0.5119, 0.3605, 0.2967], ["O", 0.8216, 0.4766, 0.9899], ["O", 0.7797, 0.6841, 0.9913], ["O", 0.1147, 0.0793, 0.1009], ["O", 0.4655, 0.3939, 0.8999], ["O", 0.9, 0.8707, 0.5479], ["O", 0.2242, 0.3181, 0.4114], ["P", 0.0941, 0.975, 0.7412], ["O", 0.7229, 0.8558, 0.8902], ["O", 0.0896, 0.8575, 0.6787], ["O", 0.8322, 0.2405, 0.3614], ["O", 0.3928, 0.1827, 0.3162], ["O", 0.4938, 0.5876, 0.836], ["O", 0.4776, 0.4516, 0.6622], ["Ti", 0.8431, 0.0189, 0.6657], ["Ti", 0.3809, 0.3239, 0.3899], ["Ti", 0.5049, 0.6456, 0.1194], ["O", 0.6344, 0.7598, 0.212], ["O", 0.4974, 0.0346, 0.7692], ["O", 0.8767, 0.0949, 0.5424], ["O", 0.2913, 0.5049, 0.8639], ["Ti", 0.2036, 0.9511, 0.1679], ["O", 0.6406, 0.5538, 0.0767], ["P", 0.245, 0.911, 0.8974], ["O", 0.2978, 0.8223, 0.8288], ["O", 0.7207, 0.8582, 0.3897], ["O", 0.0329, 0.6357, 0.6875], ["O", 0.4221, 0.1952, 0.8999], ["O", 0.1064, 0.5223, 0.4512], ["Ti", 0.8377, 0.5217, 0.2914], ["P", 0.4056, 0.5189, 0.9023], ["O", 0.7753, 0.1279, 0.7498], ["O", 0.1205, 0.9443, 0.8644], ["Ti", 0.9784, 0.7676, 0.628], ["P", 0.2822, 0.7316, 0.2922], ["O", 0.6973, 0.4548, 0.2611], ["O", 0.0084, 0.2137, 0.2418], ["Ti", 0.8771, 0.2357, 0.5049], ["Ti", 0.7411, 0.2699, 0.7536], ["O", 0.3061, 0.0306, 0.8855], ["P", 0.9362, 0.8917, 0.1876], ["O", 0.8828, 0.4971, 0.6316], ["O", 0.2358, 0.8445, 0.275], ["Ti", 0.4448, 0.6133, 0.4487], ["O", 0.849, 0.67, 0.5406], ["O", 0.5096, 0.559, 0.251], ["O", 0.3333, 0.7158, 0.4019], ["O", 0.5514, 0.733, 0.4036], ["Ti", 0.6944, 0.8251, 0.0399], ["P", 0.7371, 0.8147, 0.7681], ["O", 0.0151, 0.2992, 0.5088], ["O", 0.4807, 0.0217, 0.9814], ["P", 0.656, 0.7561, 0.3338], ["O", 0.8378, 0.5895, 0.156], ["O", 0.3678, 0.4838, 0.4252], ["O", 0.6468, 0.9707, 0.0797], ["P", 0.3889, 0.3668, 0.6304], ["P", 0.466, 0.2877, 0.8252], ["O", 0.9322, 0.8494, 0.3062], ["P", 0.5752, 0.4711, 0.3078], ["P", 0.5869, 0.075, 0.0489], ["P", 0.0452, 0.0936, 0.2081], ["O", 0.0658, 0.7259, 0.48], ["O", 0.0522, 0.8659, 0.1377], ["O", 0.647, 0.7273, 0.739], ["O", 0.5809, 0.265, 0.7719], ["P", 0.8817, 0.2694, 0.2454], ["O", 0.8171, 0.2333, 0.1511], ["O", 0.7264, 0.9139, 0.6961], ["Ti", 0.8545, 0.7916, 0.4228], ["O", 0.2382, 0.8987, 0.0223], ["O", 0.9671, 0.6157, 0.337], ["O", 0.0694, 0.4304, 0.6776], ["O", 0.5228, 0.1267, 0.1566], ["P", 0.0785, 0.6282, 0.396], ["O", 0.9278, 0.0248, 0.2049], ["O", 0.3359, 0.0299, 0.185], ["O", 0.7241, 0.446, 0.8078], ["O", 0.7538, 0.6713, 0.3497], ["O", 0.1705, 0.6495, 0.2996], ["O", 0.8351, 0.8547, 0.1252], ["O", 0.6475, 0.1571, 0.9844], ["Ti", 0.5529, 0.6018, 0.692], ["O", 0.3604, 0.6965, 0.1938], ["O", 0.4619, 0.6505, 0.597], ["O", 0.1714, 0.0558, 0.6932], ["O", 0.4204, 0.5559, 0.0243], ["O", 0.9179, 0.3944, 0.2553], ["O", 0.5789, 0.519, 0.4267]]}, "notes_on_the_results": {"known_limit": "Against 12 measured cases on GaN and SiC, ten of this method's conduction edges were within about 0.8 eV, as often high as low. MgO's was about 3 eV too low, and that of an oxide of Al and Ti 1.5 eV too high. So a change in the barrier for electrons between insulators was no better than predicting none. "}, "run_times": ["r²SCAN and HSE06 on the channel's crystal in our DFT code (8 atoms): 8 s on 16 vCPUs (Intel Xeon).", "melt, quench and vibrations of the glass with PET-MAD, 6 runs (109 atoms): 1,399 to 1,584 s each on 4 vCPUs (AMD EPYC, Intel Xeon).", "r²SCAN relaxation of the glass in our DFT code, 6 runs (109 atoms): 301 to 1,093 s each on 16 vCPUs (AMD EPYC, Intel Xeon).", "levels of the glass in our DFT code, once with HSE06 and twice with dielectric-dependent PBE0, 6 runs (109 atoms): 375 to 1,435 s each on 16 vCPUs (AMD EPYC, Intel Xeon).", "melt and quench of the insulator on the channel with PET-MAD, 10 runs (279 atoms): 791 to 1,833 s each on 16 vCPUs (AMD EPYC, Intel Xeon).", "r²SCAN relaxation of the stack in our DFT code, 10 runs (375 atoms): 263 to 806 s each on 16 vCPUs (AMD EPYC, Intel Xeon)."]}